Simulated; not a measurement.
{"formula": "SrB4O7", "space_group": "Pmn2_1", "property": "relaxed structure and ground state", "method": {"name": "HSEsol", "program": "dft", "in_general": "The crystal is relaxed with density functional theory in a plane-wave PAW code, using HSEsol, a hybrid of PBEsol with a quarter of exact exchange at short range, with spin. DFT starts from a learned potential's guess (PET-MAD or PET-OMat) where that lies near the starting structure, and from the starting structure too where the guess goes far. A few collinear magnetic orders are tried wherever a moment survives, and the relaxation keeps the starting symmetry unless such an order lowers it. All this is at 0 K, for perfectly ordered crystals, without zero-point energy, spin–orbit coupling, a Hubbard U or long-range dispersion forces. Here r²SCAN relaxes each crystal first and searches its magnetic orders. HSEsol then relaxes it again on a coarser k-mesh, and its energy is corrected to the usual mesh by the change that r²SCAN shows between the two. In HSE06, where we tested it, that leaves an error of about 2 meV per atom in an insulator, and up to 20 in a metal. Where both functionals give a crystal no moments and a gap of over 0.15 eV, and r²SCAN shows that the coarser mesh displaces its structure, that is corrected in the same way.", "caveats": ["HSEsol keeps HSE06's screening length, which HSE06's authors chose partly by its agreement with 13 solids' measured band gaps, and this crystal may have been among them."]}, "structure": {"cell": {"a": 10.644, "b": 4.392, "c": 4.2}, "sites": [["Sr", "2a", 0, 0.2123, 0], ["B", "4b", 0.1217, 0.6747, 0.4712], ["B", "4b", 0.249, 0.8225, 0.9942], ["O", "2a", 0, 0.7739, 0.5777], ["O", "4b", 0.1352, 0.7269, 0.1338], ["O", "4b", 0.1411, 0.3567, 0.5423], ["O", "4b", 0.2225, 0.8677, 0.6376]], "relaxed_in": "HSEsol", "starting_structure": "a measured one from the Crystallography Open Database", "before_relaxation": {"space_group": "Pmn2_1", "cell": {"a": 10.724, "b": 4.447, "c": 4.239}, "sites": [["Sr", "2a", 0, 0.212, 0], ["B", "4b", 0.122, 0.674, 0.469], ["B", "4b", 0.249, 0.821, 0.995], ["O", "2a", 0, 0.774, 0.576], ["O", "4b", 0.135, 0.726, 0.132], ["O", "4b", 0.141, 0.357, 0.541], ["O", "4b", 0.223, 0.868, 0.636]]}}, "values": {"volume_Å3_per_atom": 8.18, "density_g_per_cm3": 4.11, "formation_energy_eV_per_atom": -2.834, "band_gap_eV": 9.19, "least_direct_gap_eV": 9.57, "magnetic_order": "none"}, "measured": ["Measured at an unlisted temperature: a = 10.724 Å, b = 4.447 Å and c = 4.239 Å (Gaodeng Xuexiao Huaxue Xuebao 22, 154, 2001; COD 1532016). The relaxed volume is 2.9% smaller. In the measured cell, the relaxed fractional coordinates put every atom within 0.02 Å of its measured place."], "notes_on_the_results": {"notes": ["Relaxed SrB₄O₇: space group Pmn2_1, 24 atoms in the primitive cell, 8.18 Å³ per atom, 4.11 g/cm³", "Neighbours: Sr has 13 O at 2.52 to 3.10 Å [2 more O at 3.20 Å]. B1 and B2 have 4 O at 1.41 to 1.54 Å. O1 has 2 B at 1.44 Å (129° apart) and 3 Sr (1 at 2.62, 1 at 3.04 and 1 at 3.10 Å). O2 and O3 have 2 B at 1.41 to 1.44 Å (123 to 129° apart) and 2 Sr at 2.52 to 2.80 Å. O4 has 3 B (1 at 1.52 and 2 at 1.54 Å) and 1 Sr at 3.03 Å. The shortest Sr–B distance is 3.12 Å.", "Formation energy: −2.834 eV per atom, from fcc Sr (space group Fm-3m, ferromagnetic in the lowest state that our search found in HSEsol, unlike the real metal), α-rhombohedral B (space group R-3m) and O₂ molecules.", "Magnetism: no moments.", "r²SCAN had relaxed the crystal to 8.38 Å³ per atom.", "Band gap (HSEsol): 9.19 eV, indirect, from a point near k = (0, 0.5, 0.42) to Γ. The least direct gap is 9.57 eV, at Γ. On this structure r²SCAN's gap is 8.09 eV, and its least direct gap is 8.47 eV. Here k is in the reciprocal axes of the conventional cell."]}, "run_times": {"this_calculation": ["r²SCAN single point, 4 runs (24 atoms): from 5 s (18 k-points) to 33 s (196 k-points) on 4 vCPUs, summing to 93 s.", "r²SCAN relaxation (24 atoms, 60 k-points, 5 steps): 15 s on 4 vCPUs (Intel Xeon 6975P-C).", "HSEsol relaxation (24 atoms, 18 k-points, 6 steps): 1.9 min on 16 vCPUs (AMD EPYC).", "r²SCAN single point with band energies (24 atoms, 60 k-points, bands at 85 k-points): 9 s on 16 vCPUs (AMD EPYC).", "r²SCAN single point with band energies (24 atoms, 60 k-points, bands at 15 k-points): 13 s on 4 vCPUs (AMD EPYC).", "HSEsol single point with band energies (24 atoms, 36 k-points, bands at 3 k-points): 38 s on 16 vCPUs (AMD EPYC).", "Together these used 52 vCPU-minutes."]}}